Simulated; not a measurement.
{"series": "Loss of GeH3 from MMe3(GeH3) as a radical, in the gas", "what_changes": "the central atom, M", "about": "These values are gathered from the members' own records, and the series may have further members that aren't given here. A pair of members is compared in the methods that have both. The methods disagree on it if two put it in opposite orders, each by more than any stated margin, and it's otherwise too close to tell if one is within that margin. Signs are counted likewise. A percentage is null where the mean size is within the margin. Agreement between methods doesn't show that they're right.", "quantities": [{"quantity": "the reaction's enthalpy at 298 K, in kJ/mol", "methods_and_checks": ["Single points, in Gaussian bases, on PBE0-D3(BJ) structures, with shared vibrational and spin–orbit terms. CCSD(T) is in a triple-zeta basis, with MP2's correction to quadruple zeta. A member may never have been made. The check that follows covers only the members that are marked as within it. On 36 measured main-group bond enthalpies (nearly all to H, halogens or alkyls, and none of them to Ga or In), ωB97M-V is off by a mean of 10 kJ/mol (3.1%), and passes the marks that were set beforehand."], "members": [{"member": "SiMe3(GeH3)", "note": "It's within the check.", "ωB97M-V": 316.5, "PBE0-D3(BJ)": 306.7, "r²SCAN-D4": 295.9, "ωB97M(2)": 319.7, "CCSD(T)": 318.0}, {"member": "GeMe3(GeH3)", "note": "It's within the check.", "ωB97M-V": 288.1, "PBE0-D3(BJ)": 289.9, "r²SCAN-D4": 279.8, "ωB97M(2)": 299.8, "CCSD(T)": 301.5}, {"member": "SnMe3(GeH3)", "note": "It's within the check.", "ωB97M-V": 265.8, "PBE0-D3(BJ)": 267.2, "r²SCAN-D4": 254.9, "ωB97M(2)": 275.7, "CCSD(T)": 276.0}], "agreement": {"margin": 4.0, "all methods": {"on_each_member's_sign": {"agree": 3, "disagree": 0}, "on_each_pair's_order": {"agree": 3, "disagree": 0}}, "PBE0-D3(BJ) against ωB97M-V": {"on_each_member's_sign": {"agree": 3, "disagree": 0}, "on_each_pair's_order": {"agree": 3, "disagree": 0}, "mean_difference": -2.2, "mean_absolute_difference_as_percent_of_the_mean_size": 1.5, "mean_absolute_difference_in_changes_between_members_as_percent_of_their_mean_size": 22.9}, "r²SCAN-D4 against ωB97M-V": {"on_each_member's_sign": {"agree": 3, "disagree": 0}, "on_each_pair's_order": {"agree": 3, "disagree": 0}, "mean_difference": -13.3, "mean_absolute_difference_as_percent_of_the_mean_size": 4.6, "mean_absolute_difference_in_changes_between_members_as_percent_of_their_mean_size": 24.3}, "ωB97M(2) against ωB97M-V": {"on_each_member's_sign": {"agree": 3, "disagree": 0}, "on_each_pair's_order": {"agree": 3, "disagree": 0}, "mean_difference": 8.27, "mean_absolute_difference_as_percent_of_the_mean_size": 2.8, "mean_absolute_difference_in_changes_between_members_as_percent_of_their_mean_size": 16.8}, "CCSD(T) against ωB97M-V": {"on_each_member's_sign": {"agree": 3, "disagree": 0}, "on_each_pair's_order": {"agree": 3, "disagree": 0}, "mean_difference": 8.37, "mean_absolute_difference_as_percent_of_the_mean_size": 2.9, "mean_absolute_difference_in_changes_between_members_as_percent_of_their_mean_size": 23.5}}}, {"quantity": "the length of the bond that breaks, in Å", "methods_and_checks": ["Relaxed in PBE0-D3(BJ), in the DFT code. On 33 measured gas-phase bond lengths, PBE0-D3(BJ) is off by a mean of 0.009 Å (0.5%), and passes the marks that were set beforehand."], "members": [{"member": "SiMe3(GeH3)", "PBE0-D3(BJ)": 2.378}, {"member": "GeMe3(GeH3)", "PBE0-D3(BJ)": 2.417}, {"member": "SnMe3(GeH3)", "PBE0-D3(BJ)": 2.602}]}]}